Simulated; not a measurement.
{"formula": "AgCd2InSe4", "space_group": "I-42m", "property": "band gap under pressure", "method": {"name": "r²SCAN+rVV10, from cells of slightly less and more volume with the shape and atoms relaxed, at 0 K", "program": "dft", "known_error": "In our tests of r²SCAN on nine mostly stiff crystals without moments, the gap's dE/d ln V was on average 1.0 eV from the measured one and its dE/dP 7 meV per GPa, though a soft crystal's error per GPa can be many times that."}, "notes": ["The remaining notes are on the crystal's structure and ground state.", "r²SCAN+rVV10 puts Cu's and Ag's filled d levels too high, so such a compound's gap is typically 0.6 to 1.1 eV too narrow, and can close."], "structure": {"cell": {"a": 6.115, "c": 11.983}, "sites": [["Ag", "2a", 0, 0, 0], ["Cd", "4d", 0, 0.5, 0.25], ["In", "2b", 0, 0, 0.5], ["Se", "8i", 0.2468, 0.2468, 0.3769]], "relaxed_in": "r²SCAN+rVV10", "starting_structure": "a calculated one from the Alexandria database"}, "values": {"gap_slope_with_pressure_meV_per_GPa": 29.6, "gap_slope_with_log_volume_eV": -1.6, "least_direct_gap_slope_with_log_volume_eV": -1.6, "hydrostatic_bulk_modulus_GPa": 54.1}, "ground_state": {"method": "r²SCAN+rVV10", "program": "dft", "energy_above_hull_meV_per_atom": 1, "band_gap_eV": 0.64, "magnetic_order": "none"}, "notes_on_the_results": {"notes": ["With 2% less and more volume (steps of 0.02 in ln V), and the shape and atoms relaxed, the pressure changes by +1.13 and −1.03 GPa, which is a bulk modulus of 54.1 GPa. Each 1% of volume changes a by 0.32% and c by 0.35%.", "The r²SCAN+rVV10 gap changes by +32 meV when squeezed and by −32 meV when stretched, so dE/d ln V is −1.60 eV and dE/dP is 29.6 meV per GPa.", "The gap stays direct, so the least direct gap has nearly the same slope."]}, "run_times": {"this_property": ["r²SCAN+rVV10 relaxation in a fixed cell, 5 runs (8 atoms, 200 k-points): from 9 s (1 step) to 24 s (2 steps) on 16 vCPUs (AMD EPYC), summing to 84 s.", "r²SCAN+rVV10 single point with band energies, 3 runs (8 atoms, 5×5×5 k-mesh): from 25 s to 27 s (both of those: bands at 31 k-points) on 4 vCPUs (AMD EPYC), summing to 78 s.", "Together these used 28 vCPU-minutes."]}}